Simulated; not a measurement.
{"material": "Fm-3m LaMg₃(100) on P6₃/mmc Tb(10-10)", "family": "joints between two conductors", "design": {"substrate": "Tb", "film": "LaMg3", "fit": 1}, "method": "One abrupt interface between two stoichiometric slabs in vacuum, at 0 K, with the film strained to the substrate. Indices are on the axes of each space group's standard setting. Each crystal was relaxed beforehand in r²SCAN+rVV10 in VASP. The learned potential PET-MAD ranked its faces and endings, and with D3 chose the arrangement, and but for magnetic metals and some other magnets set the film's thinning and inner displacements and each slab's far face, which DFT holds as they are. r²SCAN+rVV10 in our DFT code (PAW, 480 eV, dipole correction) relaxed up to 6 Å on each side of the interface, and the same atoms of each slab alone, for up to three pairs of endings. The values are those of the pair with the highest work of separation less the cost of its two cuts, which is the potential's less what the bare slabs gain in DFT.", "check_against_measurements": {"summary": "The works were compared with published values for 30 pairs. The 6 pairs of solid elements, whose values rest on estimated surface energies, were 0.27 J/m² off (root mean square), but the 24 of a metal on a carbide, nitride or boride, mostly measured as liquid drops and then raised by 28% (the median by which the solid metals' calculated surface energies exceed their liquids' measured surface tensions), were 1.3 J/m² too high on average, and their differences hardly beat predicting none (1.15 against 1.26 J/m²). The work functions of 41 faces, nearly all of elements, were 0.31 eV off, and 0.11 eV too low on average. Works between other compounds, and the distance, are unchecked. About a fifth of the library was added after this comparison: most of its magnets, ordered alloys and semimetals, every crystal of over 24 atoms, and those with Pr, Nd or a noble gas.", "properties": {"work of separation": {"bar": "missed, with an error in a change of 1.18 J/m², against a bar of 0.45 and 1.44 for predicting no change", "least_change_taken_as_resolved": "1.45 J/m²"}, "contact potential": {"bar": "missed, with an error in a change of 0.41 eV, against a bar of 0.30 and 0.82 for predicting no change", "least_change_taken_as_resolved": "0.45 eV"}}}, "known_limit": "Where our DFT code holds a lanthanide's 4f shell in the core, it uses pslibrary's PAW files with an added f projector. That projector was set by agreement with VASP, so a repeat in VASP isn't wholly independent.", "warnings": ["The 4f electrons of Tb are held in the core, as for a trivalent atom, by pslibrary's PAW files with an added f projector that was set by agreement with VASP.", "Nothing tests how far the two crystals would react in time, or whether this interface could be grown. Other faces, endings or oxygen contents can give very different values."], "substrate": {"formula": "Tb", "space_group": "P6_3/mmc", "lattice_lengths_A": [3.636, 3.636, 5.632], "face": "(10-10)", "cells_in_the_ending": 1, "outer_planes_before_relaxing": "Tb, Tb at 1.0 Å", "bare_work_function_eV": 3.43}, "film": {"formula": "LaMg3", "space_group": "Fm-3m", "lattice_lengths_A": [7.47, 7.47, 7.47], "face": "(100)", "cells_in_the_ending": 1, "outer_planes_before_relaxing": "Mg₂, LaMg at 1.9 Å", "on_the_relaxed_bare_face": "each element's outermost atom lies at a depth of 0.0 Å for Mg and 2.1 Å for La", "note": "The lattice lengths are the unstrained crystal's, and the bare levels the strained film's.", "bare_work_function_eV": 3.37}, "fit": "3 cells of LaMg₃(100) on 4 of Tb(10-10), with [001] along [1-210], in 81.9 Å² and 80 atoms; the film is strained by +0.5% and −2.6% in the plane and +1.3% along its normal", "values": {"work_of_separation_J_per_m2": 1.83, "shortest_distance_across_A": 3.18, "contact_potential_eV": -0.06}, "standard_errors": {"work_of_separation_J_per_m2": 0.02, "contact_potential_eV": 0.09, "shortest_distance_across_A": 0.06}, "definitions": {"work_of_separation_J_per_m2": "The energy to part the interface into two relaxed slabs, with the film still strained.", "shortest_distance_across_A": "The shortest distance between an atom of the substrate and one of the film.", "contact_potential_eV": "The film's work function less the substrate's, on the bare faces that join.", "standard_errors": "Rough allowances for tied endings, a field in a slab, charge in r²SCAN's bands or a semimetal's gap on the k-mesh. They aren't statistical, and leave out the method's own error."}, "search": ["the learned potential PET-MAD, with D3's dispersion, relaxed 32 placings of 2 pairs of endings, and has a work of separation of 1.94 J/m² for this one", "Tb ends, before relaxing and in one cell of its face, in Tb, Tb at 1.0 Å", "LaMg₃ ends, before relaxing and in one cell of its face, in Mg₂, LaMg at 1.9 Å", "the potential has no spin, and was given Y in place of Tb"], "other_endings": ["in the same DFT with LaMg₃ ending in LaMg, Mg₂ at 1.9 Å, which ranks 0.04 J/m² behind: contact potential −0.24 eV and work of separation 1.79 J/m², with a bare work function of 3.19 eV for LaMg₃ and La–Tb nearest across (its joined cell's furthest atom, of Tb, moved 0.38 Å)", "another pair of endings ties with the first, in this ranking or in the potential's alone, so its values could have come first"], "bonding": "shortest distance across 3.18 Å (Mg–Tb, the film's atom first); contacts within 1.17 times their covalent radii and 0.7 Å of both atoms' shortest: Mg–Tb 29.3 per nm² at 3.18–3.82 Å", "structure": {"cell_A": [[-7.272, 0.0, 0.0], [-3.636, -11.264, 0.0], [0.0, 0.0, 40.32]], "symbols": "Tb Tb Tb Tb Tb Tb Tb Tb Tb Tb Tb Tb Tb Tb Tb Tb Tb Tb Tb Tb Tb Tb Tb Tb Tb Tb Tb Tb Tb Tb Tb Tb La Mg Mg Mg La Mg Mg Mg La Mg Mg Mg La Mg Mg Mg La Mg Mg Mg La Mg Mg Mg La Mg Mg Mg La Mg Mg Mg La Mg Mg Mg La Mg Mg Mg La Mg Mg Mg La Mg Mg Mg", "substrate_atoms": 32, "positions_from_the_learned_potential_A": [[-5.47, -1.41, 7.26], [-7.29, -4.23, 8.34], [-3.64, -1.41, 10.32], [-5.46, -4.23, 11.39], [-5.45, -1.4, 13.63], [-7.29, -4.18, 14.63], [-3.62, -1.4, 16.87], [-5.45, -4.54, 17.69], [-1.83, -1.41, 7.26], [-3.65, -4.23, 8.34], [-7.28, -1.41, 10.32], [-1.82, -4.23, 11.39], [-1.82, -1.4, 13.6], [-3.61, -4.18, 14.63], [-7.29, -1.41, 16.86], [-1.81, -4.53, 17.89], [-5.47, -7.04, 7.26], [-7.29, -9.86, 8.34], [-3.64, -7.04, 10.32], [-5.46, -9.86, 11.39], [-5.45, -7.02, 13.43], [-7.25, -9.9, 14.64], [-3.63, -7.03, 16.34], [-5.45, -9.53, 17.91], [-9.11, -7.04, 7.26], [-3.65, -9.86, 8.34], [-7.28, -7.04, 10.32], [-9.09, -9.86, 11.39], [-9.09, -7.06, 13.43], [-3.66, -9.89, 14.64], [-7.27, -7.03, 16.34], [-9.09, -9.54, 17.69], [-5.45, -8.92, 33.06], [-9.08, -8.92, 32.78], [-7.26, -10.79, 31.11], [-7.27, -7.04, 31.1], [-9.09, -8.92, 29.2], [-5.44, -8.92, 29.26], [-7.26, -7.04, 27.38], [-7.26, -10.8, 27.38], [-5.45, -8.92, 25.49], [-9.08, -8.92, 25.49], [-7.33, -10.7, 23.63], [-7.26, -7.05, 23.58], [-9.09, -8.86, 21.64], [-5.45, -8.97, 21.66], [-7.27, -7.03, 19.52], [-7.39, -11.12, 19.94], [-5.45, -1.41, 33.06], [-1.81, -1.41, 32.78], [-7.26, -3.28, 31.11], [-3.63, -10.8, 31.1], [-1.81, -1.41, 29.2], [-5.44, -1.41, 29.26], [-3.63, -10.8, 27.38], [-7.26, -3.29, 27.38], [-5.45, -1.41, 25.49], [-1.81, -1.41, 25.49], [-7.2, -3.39, 23.63], [-3.56, -10.7, 23.64], [-1.81, -1.41, 22.01], [-5.45, -1.42, 22.03], [-10.76, -11.13, 19.93], [-7.13, -2.96, 19.94], [-1.81, -5.16, 33.06], [-5.45, -5.17, 32.78], [-3.62, -7.04, 31.11], [-3.63, -3.29, 31.1], [-5.45, -5.16, 29.2], [-1.81, -5.17, 29.26], [-3.63, -3.29, 27.38], [-3.63, -7.04, 27.38], [-1.81, -5.17, 25.49], [-5.45, -5.17, 25.49], [-3.63, -7.04, 23.58], [-3.69, -3.39, 23.63], [-5.45, -5.22, 21.64], [-1.81, -5.13, 21.66], [-3.76, -2.97, 19.94], [-3.62, -7.03, 19.51]], "relaxed_positions_A": [[-5.47, -1.41, 7.26], [-7.29, -4.23, 8.34], [-3.64, -1.41, 10.32], [-5.46, -4.23, 11.39], [-5.46, -1.41, 13.64], [-7.29, -4.15, 14.59], [-3.62, -1.41, 16.79], [-5.46, -4.56, 17.61], [-1.83, -1.41, 7.26], [-3.65, -4.23, 8.34], [-7.28, -1.41, 10.32], [-1.82, -4.23, 11.39], [-1.82, -1.41, 13.59], [-3.61, -4.15, 14.6], [-7.29, -1.41, 16.79], [-1.83, -4.57, 17.83], [-5.47, -7.04, 7.26], [-7.29, -9.86, 8.34], [-3.64, -7.04, 10.32], [-5.46, -9.86, 11.39], [-5.45, -7.03, 13.45], [-7.26, -9.94, 14.59], [-3.63, -7.04, 16.28], [-5.44, -9.51, 17.83], [-9.11, -7.04, 7.26], [-3.65, -9.86, 8.34], [-7.28, -7.04, 10.32], [-9.09, -9.86, 11.39], [-9.09, -7.06, 13.45], [-3.66, -9.93, 14.6], [-7.27, -7.04, 16.27], [-9.08, -9.52, 17.61], [-5.45, -8.91, 33.09], [-9.09, -8.92, 32.81], [-7.26, -10.79, 31.13], [-7.27, -7.04, 31.13], [-9.09, -8.92, 29.23], [-5.45, -8.92, 29.28], [-7.27, -7.04, 27.41], [-7.27, -10.8, 27.41], [-5.45, -8.92, 25.51], [-9.08, -8.92, 25.51], [-7.31, -10.7, 23.63], [-7.27, -7.04, 23.57], [-9.08, -8.89, 21.6], [-5.45, -8.95, 21.6], [-7.27, -7.04, 19.45], [-7.39, -11.12, 19.83], [-5.45, -1.4, 33.09], [-1.81, -1.41, 32.81], [-7.26, -3.28, 31.13], [-3.63, -10.8, 31.13], [-1.82, -1.41, 29.23], [-5.45, -1.41, 29.28], [-3.63, -10.8, 27.41], [-7.27, -3.29, 27.41], [-5.45, -1.41, 25.51], [-1.81, -1.41, 25.51], [-7.23, -3.38, 23.63], [-3.59, -10.7, 23.63], [-1.81, -1.41, 21.95], [-5.45, -1.41, 21.98], [-10.76, -11.14, 19.83], [-7.14, -2.96, 19.83], [-1.81, -5.16, 33.09], [-5.45, -5.16, 32.81], [-3.62, -7.04, 31.13], [-3.63, -3.29, 31.13], [-5.45, -5.16, 29.23], [-1.81, -5.16, 29.28], [-3.63, -3.29, 27.41], [-3.63, -7.04, 27.41], [-1.81, -5.16, 25.51], [-5.45, -5.16, 25.51], [-3.63, -7.04, 23.56], [-3.67, -3.38, 23.63], [-5.46, -5.19, 21.6], [-1.81, -5.14, 21.6], [-3.78, -2.95, 19.83], [-3.63, -7.04, 19.46]], "largest_force_eV_per_A": 0.013}, "run_times": ["structure search with the learned potential PET-MAD and D3 (80 atoms): 112 s on 16 vCPUs (AMD EPYC).", "r²SCAN+rVV10 relaxation of a slab in our DFT code, 5 runs (32 to 80 atoms): 32 to 223 s each on 16 vCPUs (AMD EPYC, Intel Xeon).", "r²SCAN+rVV10 single point of a slab in our DFT code, 5 runs (32 to 80 atoms): 58 to 355 s each on 16 vCPUs (AMD EPYC, Intel Xeon)."]}